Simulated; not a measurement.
{"series": "On bare α-Al₂O₃(0001), one Al atom takes one HCOO after another", "what_changes": "their number", "about": "These values are gathered from the members' own records, and the series may have further members that aren't given here. A pair of members is compared in the methods that have both. The methods disagree on it if two put it in opposite orders, each by more than any stated margin, and it's otherwise too close to tell if one is within that margin. Signs are counted likewise. A percentage is null where the mean size is within the margin. Agreement between methods doesn't show that they're right.", "quantities": [{"quantity": "the energy to take up the last ligand from its acid, in eV", "methods_and_checks": ["A model of a step in thermal atomic layer etching. Materials and reagents are varied systematically, so this pair needn't be a known or workable etch. Each value is the energy of its equation's right side less the left, so a large positive one is a very unfavourable step. What isn't in square brackets is a gas. Each gas is the one written molecule, though some would condense or form dimers, as those of Al and Ga do strongly. Plane-wave PAW DFT, with no zero-point terms. Learned potentials proposed the structures, r²SCAN+rVV10 converged them, and any other method is a single point on those. RPBE has no dispersion term, so can put a state that dispersion binds, as it does a large adsorbed molecule, far too high. This sort missed our check against whether acetylacetone etches oxide powders continuously, a little or not at all, which tests only an order. Over 9 cases, the energy of an atom's whole removal from one flat face in r²SCAN+rVV10 put 7 of 20 like pairs (35%) in the measured order, where the mark was 75% and chance gives 50%. So these energies alone don't tell which oxides an acid etches. No other acid was tested. Split afterwards, 4 of 6 pairs of one valence were right, but only 3 of the other 14. The likely reason is that these energies lack the entropy of the gas that is used up, and so favour a metal that takes more ligands. With two or more ligands on the atom, one search alone can miss a far lower form. "], "members": [{"member": "1", "note": "[surface] + HCOOH → [Al with 1 HCOO, 1 H].", "r²SCAN+rVV10": -2.55, "HSE06-D3(BJ)": -2.46, "rev-vdW-DF2": -2.3, "RPBE": -1.81, "ωB97M-V": -2.47}, {"member": "2", "note": "[Al with 1 HCOO, 1 H] + HCOOH → [Al with 2 HCOO, 2 H]. With 2 HCOO, 1 of the surface's own O has changed site. That state's energy includes this, on which the methods can differ much. With 2 HCOO, the Al atom has moved 2.7 Å from its site.", "r²SCAN+rVV10": -3.55, "HSE06-D3(BJ)": -3.38, "rev-vdW-DF2": -3.23, "RPBE": -2.33, "ωB97M-V": -3.52}, {"member": "3", "note": "[Al with 2 HCOO, 2 H] + HCOOH → [Al with 3 HCOO, 3 H]. With 2 HCOO, 1 of the surface's own O has changed site. That state's energy includes this, on which the methods can differ much. With 2 HCOO, the Al atom has moved 2.7 Å from its site. With 3 HCOO, the Al atom has moved 5.6 Å from its site. Its own record lists a doubt.", "r²SCAN+rVV10": -2.59, "HSE06-D3(BJ)": -2.46, "rev-vdW-DF2": -2.29, "RPBE": -1.71, "ωB97M-V": -2.54}], "agreement": {"margin": 0.03, "all methods but RPBE": {"on_each_member's_sign": {"agree": 3, "disagree": 0}, "on_each_pair's_order": {"agree": 2, "disagree": 0, "too_close_to_tell": 1}}, "all methods": {"on_each_member's_sign": {"agree": 3, "disagree": 0}, "on_each_pair's_order": {"agree": 2, "disagree": 1}}, "HSE06-D3(BJ) against r²SCAN+rVV10": {"on_each_member's_sign": {"agree": 3, "disagree": 0}, "on_each_pair's_order": {"agree": 2, "disagree": 0, "too_close_to_tell": 1}, "mean_difference": 0.13, "mean_absolute_difference_as_percent_of_the_mean_size": 4.5, "mean_absolute_difference_in_changes_between_members_as_percent_of_their_mean_size": 8.0}, "rev-vdW-DF2 against r²SCAN+rVV10": {"on_each_member's_sign": {"agree": 3, "disagree": 0}, "on_each_pair's_order": {"agree": 2, "disagree": 0, "too_close_to_tell": 1}, "mean_difference": 0.29, "mean_absolute_difference_as_percent_of_the_mean_size": 10.0, "mean_absolute_difference_in_changes_between_members_as_percent_of_their_mean_size": 7.0}, "ωB97M-V against r²SCAN+rVV10": {"on_each_member's_sign": {"agree": 3, "disagree": 0}, "on_each_pair's_order": {"agree": 3, "disagree": 0}, "mean_difference": 0.0533, "mean_absolute_difference_as_percent_of_the_mean_size": 1.8, "mean_absolute_difference_in_changes_between_members_as_percent_of_their_mean_size": 5.0}, "RPBE against r²SCAN+rVV10": {"on_each_member's_sign": {"agree": 3, "disagree": 0}, "on_each_pair's_order": {"agree": 2, "disagree": 1}, "mean_difference": 0.947, "mean_absolute_difference_as_percent_of_the_mean_size": 32.7, "mean_absolute_difference_in_changes_between_members_as_percent_of_their_mean_size": 48.0}}}]}